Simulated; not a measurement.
{"formula": "MnRhIr2", "space_group": "I-4m2", "property": "plasma frequency and Fermi velocity", "method": {"name": "r²SCAN", "program": "The DFT code and BoltzTraP2 26.3.1", "known_error": "In our tests on 28 metals, its plasma frequencies missed the measured ones by 13% in the median and were mostly too high, most of all in the magnets Fe and FeSn, at 1.7 and 2.6 times the measured."}, "notes": ["BoltzTraP2 interpolated the bands from 1105 irreducible k-points. The sums over the Fermi surface are at 300 K, without spin–orbit coupling. The plasma frequency is Drude's, unscreened. All electrons are taken to have one mean free path λ, which isn't calculated. Correlations that make electrons heavier are left out.", "These are the figures of the magnetic order that is given, and can change much with that order.", "The remaining notes are on the crystal's structure and ground state.", "r²SCAN can give a metal moments that are too large, or that the real one lacks, and can choose the wrong order."], "structure": {"cell": {"a": 3.808, "c": 7.649}, "sites": [["Mn", "2a", 0, 0, 0], ["Rh", "2c", 0, 0.5, 0.25], ["Ir", "2b", 0, 0, 0.5], ["Ir", "2d", 0, 0.5, 0.75]], "relaxed_in": "r²SCAN", "starting_structure": "a calculated one from the Alexandria database"}, "values": {"plasma_frequency_eV": 4.59, "rms_fermi_velocity_1e5_m_per_s": 3.5, "resistivity_times_mean_free_path_1e-16_ohm_m2": 9.71, "lowest_plasma_frequency_eV": 2.54, "highest_plasma_frequency_eV": 5.32, "resistivity_times_mean_free_path_along_best_axis_1e-16_ohm_m2": 7.59, "resistivity_times_mean_free_path_along_worst_axis_1e-16_ohm_m2": 22.0}, "ground_state": {"method": "r²SCAN", "program": "dft", "energy_above_hull_meV_per_atom": 6, "magnetic_order": "antiferromagnetic"}, "notes_on_the_results": {"notes": ["The plasma frequency is 5.32 eV in the ab plane and 2.54 along c, with a root mean square of 4.59. On their own k-mesh, these sums have 0.91 states per eV and atom at the Fermi level.", "The resistivity times λ is 7.59 × 10⁻¹⁶ Ω m² in the ab plane and 22.0 along c, with a harmonic mean of 9.71."]}, "run_times": {"this_property": ["r²SCAN single point with band energies, 8 runs (8 atoms, 810 k-points, spin-polarised): from 16 s (bands at 75 k-points) to 69 s (bands at 320 k-points) on 16 vCPUs, summing to 5.6 min.", "BoltzTraP2, band interpolation and Boltzmann transport, 4 runs (8 atoms, 18 bands): from 7 s (75 irreducible k-points) to 17 s (1,105 irreducible k-points) on 4 vCPUs (AMD EPYC), summing to 41 s.", "Together these used 92 vCPU-minutes."]}}